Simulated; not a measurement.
{"material": "amorphous Al₀.₉Sc₀.₁O₁.₀₉N₀.₂₇ on Si", "family": "amorphous insulators on silicon, germanium and other cubic channels", "design": {"channel": "Si", "host": "Al", "guest": "Sc", "share": 0.1, "nitrogen": 0.2}, "what": "one periodic stack of amorphous Al₀.₉Sc₀.₁O₁.₀₉N₀.₂₇ and Si(001), with two interfaces", "formula": "Al53Sc6N19O76Si88", "method": "A stack is periodic, with two abrupt interfaces on Si(001), and has no native oxide, interlayer, hydrogen or fixed charge. The insulator has just enough extra anions to take the electrons of the faces' cut bonds. The insulator was melted and quenched between the faces by the learned potential PET-MAD, with every mass set to 25 u, under restraints that keep the channel whole, its back bonds free of anions, the anions apart and the film unpolarised. Then r²SCAN relaxed it for up to about eight steps at one k-point, with the channel's inner planes held, and lined up the two sides by the potentials at their atoms. The insulator's edges are medians over 6 cells of the glass alone, which PET-MAD quenched and r²SCAN relaxed. They are from PBE0 with 1/ε∞ of exact exchange, in one snapshot of PET-MAD's zero-point and 300 K vibrations. The channel's edges are HSE06's at r²SCAN's lattice, with the valence edge raised as spin–orbit coupling raises r²SCAN's. The code is our DFT code, but for the channel's lattice and spin–orbit shift and the glass's ε∞, which are VASP's.", "check_against_measurements": {"summary": "This method failed its check, against internal photoemission from one group on 12 channels and photoemission from seven groups on silicon. Between channels, a change in the insulator's conduction edge over the channel's valence edge was 0.68 eV off (root mean square), where 0.5 was allowed and predicting no change gives 0.70. A change of insulator was 0.69 eV off for electrons, against 0.64, and 0.87 for holes, against 0.92. Without silica, both were about twice as far off as predicting no change. Against internal photoemission, the conduction edges of insulators other than silica lay 0.5 eV too low on silicon, on average, and 0.5 eV too high on germanium. Barriers for holes were 0.7 eV too high on average, and Al₂O₃'s and HfO₂'s on silicon 0.9 to 2.3 eV too high. Nine of the alloy channels weren't compared, SiGe among them. The channel's gap, which the barrier for electrons subtracts, is unchecked, as are the density, the permittivity and the bonds.", "properties": {}}, "caveats": ["The potential feels no long-range field, and it sets where the ions near the interface end up, and so the interface's dipole. Melting eight pairs again in r²SCAN moved their mean barriers by up to 0.7 eV, and the standard errors leave that out.", "A stack has a gap if r²SCAN gives it over 0.3 eV at its one k-point. The others are averaged in, and the mean is unsound if they are the majority.", "By our own rule, a cell is partly crystallised if its cations' strongest Bragg peak is over half a perfect crystal's. Glassy ones have 0.15 to 0.4 of it, and some lie between.", "The hybrid's gaps of these glasses can miss those of real films by about 2 eV either way. Silica's is 9.9 eV against a measured 8.9 (Afanas'ev and Stesmans, 2000)."], "why_null": "On silicon, melts by this potential put the conduction edges of Al₂O₃, AlN and ZrO₂ 0.9 to 1.7 eV below those from internal photoemission, so such melts' barriers are left null where the cations are mostly Al or mostly Zr.", "against_photoemission": "This very pair wasn't compared. In the check's Al₂O₃ on Si, the insulator's conduction edge over the channel's valence edge is 1.37 eV below the median of 4 series of measurements (whose values span 0.6 eV), and the barrier for holes is 1.87 eV above the median of 6 series of measurements (whose values span 1.0 eV). Nitrogen moves the valence edge, and this design may miss by another amount.", "this_stack": {"electron_barrier_ev": null, "hole_barrier_ev": null, "r2scan_gap_at_one_k_point_ev": 0.684}, "mean_of_all_stacks": {"electron_barrier_ev": null, "hole_barrier_ev": null, "percent_with_a_gap": 100.0}, "partly_crystallised": false, "strongest_bragg_peak_of_the_cations": 0.136, "mean_atom_of_the_channel_faces": {"bonds_to_insulator_anions": 1.938, "bonds_to_insulator_cations": 0.062, "bonds_along_the_face": 0.0, "share_with_under_four_bonds": 0.125}, "largest_force_left_ev_angstrom": 0.096, "quench_ps": 13.8, "structure_from_learned_potential": {"lattice_angstrom": [[10.88, 0.0, 0.0], [0.0, 10.88, 0.0], [0.0, 0.0, 30.85]], "sites_fractional": [["Si", 0.0039, 0.0077, 0.4423], ["Si", 0.2075, 0.2195, 0.4418], ["Si", 0.9818, 0.4807, 0.4335], ["Si", 0.2629, 0.7663, 0.4392], ["Si", 0.4673, 0.9764, 0.443], ["Si", 0.7639, 0.2841, 0.4385], ["Si", 0.5011, 0.506, 0.4402], ["Si", 0.7082, 0.7143, 0.4502], ["Si", 0.1202, 0.3656, 0.3933], ["Si", 0.3654, 0.1229, 0.3996], ["Si", 0.118, 0.8742, 0.3971], ["Si", 0.3676, 0.6218, 0.3964], ["Si", 0.6173, 0.3769, 0.3946], ["Si", 0.8641, 0.1222, 0.3992], ["Si", 0.6184, 0.8675, 0.4018], ["Si", 0.8641, 0.6321, 0.4001], ["Si", 0.9911, 0.2419, 0.3519], ["Si", 0.2464, 0.9982, 0.353], ["Si", 0.9944, 0.7482, 0.3539], ["Si", 0.2472, 0.4954, 0.3523], ["Si", 0.4939, 0.2449, 0.3537], ["Si", 0.7435, 0.9936, 0.3553], ["Si", 0.4984, 0.7472, 0.3536], ["Si", 0.7488, 0.5023, 0.3529], ["Si", 0.125, 0.125, 0.3086], ["Si", 0.375, 0.375, 0.3086], ["Si", 0.125, 0.625, 0.3086], ["Si", 0.375, 0.875, 0.3086], ["Si", 0.625, 0.125, 0.3086], ["Si", 0.875, 0.375, 0.3086], ["Si", 0.625, 0.625, 0.3086], ["Si", 0.875, 0.875, 0.3086], ["Si", 0.0, 0.0, 0.2645], ["Si", 0.25, 0.25, 0.2645], ["Si", 0.0, 0.5, 0.2645], ["Si", 0.25, 0.75, 0.2645], ["Si", 0.5, 0.0, 0.2645], ["Si", 0.75, 0.25, 0.2645], ["Si", 0.5, 0.5, 0.2645], ["Si", 0.75, 0.75, 0.2645], ["Si", 0.125, 0.375, 0.2204], ["Si", 0.375, 0.125, 0.2204], ["Si", 0.125, 0.875, 0.2204], ["Si", 0.375, 0.625, 0.2204], ["Si", 0.625, 0.375, 0.2204], ["Si", 0.875, 0.125, 0.2204], ["Si", 0.625, 0.875, 0.2204], ["Si", 0.875, 0.625, 0.2204], ["Si", 0.0, 0.25, 0.1763], ["Si", 0.25, 0.0, 0.1763], ["Si", 0.0, 0.75, 0.1763], ["Si", 0.25, 0.5, 0.1763], ["Si", 0.5, 0.25, 0.1763], ["Si", 0.75, 0.0, 0.1763], ["Si", 0.5, 0.75, 0.1763], ["Si", 0.75, 0.5, 0.1763], ["Si", 0.125, 0.125, 0.1322], ["Si", 0.375, 0.375, 0.1322], ["Si", 0.125, 0.625, 0.1322], ["Si", 0.375, 0.875, 0.1322], ["Si", 0.625, 0.125, 0.1322], ["Si", 0.875, 0.375, 0.1322], ["Si", 0.625, 0.625, 0.1322], ["Si", 0.875, 0.875, 0.1322], ["Si", 0.9988, 0.0047, 0.0883], ["Si", 0.2478, 0.2618, 0.0874], ["Si", 0.005, 0.4996, 0.0888], ["Si", 0.2456, 0.7605, 0.0877], ["Si", 0.4971, 0.0018, 0.0872], ["Si", 0.7511, 0.2455, 0.0879], ["Si", 0.5048, 0.4964, 0.0846], ["Si", 0.7538, 0.7438, 0.0886], ["Si", 0.1353, 0.3988, 0.0393], ["Si", 0.371, 0.1344, 0.0451], ["Si", 0.1285, 0.8964, 0.0418], ["Si", 0.3681, 0.6315, 0.0444], ["Si", 0.6423, 0.3685, 0.04], ["Si", 0.8773, 0.1262, 0.0414], ["Si", 0.6432, 0.8838, 0.0455], ["Si", 0.8789, 0.6153, 0.0448], ["Si", 0.0024, 0.2673, 0.0025], ["Si", 0.216, 0.0673, 0.9955], ["Si", 0.9997, 0.756, 0.0074], ["Si", 0.2174, 0.5764, 0.9899], ["Si", 0.5124, 0.2347, 0.0007], ["Si", 0.7925, 0.9622, 0.9958], ["Si", 0.5059, 0.7612, 0.0115], ["Si", 0.8037, 0.4606, 0.9937], ["Al", 0.7501, 0.8186, 0.615], ["Sc", 0.562, 0.0099, 0.5484], ["O", 0.754, 0.9787, 0.9447], ["O", 0.879, 0.5856, 0.7895], ["O", 0.3098, 0.4757, 0.6299], ["O", 0.3952, 0.4481, 0.8873], ["Al", 0.1604, 0.7689, 0.8292], ["N", 0.799, 0.4267, 0.6484], ["O", 0.5332, 0.355, 0.6498], ["Al", 0.5124, 0.5156, 0.8517], ["O", 0.2388, 0.2871, 0.4872], ["N", 0.9187, 0.3673, 0.9692], ["O", 0.7963, 0.653, 0.589], ["O", 0.863, 0.9834, 0.8688], ["O", 0.1349, 0.3972, 0.8954], ["O", 0.3025, 0.1751, 0.6531], ["Al", 0.1322, 0.9994, 0.7108], ["Al", 0.9708, 0.4367, 0.6703], ["N", 0.9175, 0.3798, 0.7245], ["O", 0.6797, 0.7797, 0.7387], ["Al", 0.3818, 0.0254, 0.6589], ["Al", 0.8598, 0.1492, 0.8562], ["O", 0.5156, 0.3619, 0.818], ["Al", 0.9717, 0.3929, 0.9101], ["N", 0.7676, 0.7306, 0.8844], ["O", 0.498, 0.7717, 0.9604], ["O", 0.3887, 0.9996, 0.8391], ["O", 0.4869, 0.883, 0.6606], ["Al", 0.8601, 0.0892, 0.6706], ["Al", 0.7527, 0.6575, 0.7114], ["Al", 0.24, 0.5065, 0.8776], ["N", 0.7363, 0.7536, 0.5023], ["O", 0.4501, 0.4417, 0.4865], ["Al", 0.1502, 0.2258, 0.6554], ["Al", 0.5706, 0.7823, 0.6911], ["O", 0.5342, 0.5835, 0.7994], ["Al", 0.1345, 0.7471, 0.9205], ["Al", 0.7846, 0.1843, 0.5272], ["O", 0.0154, 0.8421, 0.9045], ["O", 0.0433, 0.6965, 0.5536], ["O", 0.9447, 0.2198, 0.5291], ["O", 0.65, 0.4555, 0.8766], ["O", 0.3363, 0.4827, 0.7337], ["O", 0.0533, 0.7984, 0.6332], ["O", 0.9613, 0.0907, 0.8113], ["O", 0.4887, 0.1005, 0.696], ["Al", 0.9585, 0.8201, 0.6796], ["O", 0.5766, 0.8252, 0.8185], ["O", 0.9711, 0.2476, 0.8806], ["O", 0.0506, 0.5051, 0.483], ["Al", 0.6468, 0.2927, 0.8571], ["N", 0.2504, 0.9269, 0.6784], ["Sc", 0.5854, 0.3748, 0.5341], ["O", 0.0436, 0.1178, 0.6829], ["Al", 0.4425, 0.3214, 0.9169], ["Sc", 0.9956, 0.1914, 0.7587], ["Sc", 0.5197, 0.4347, 0.7566], ["O", 0.3663, 0.8678, 0.4523], ["Al", 0.2558, 0.5059, 0.6841], ["O", 0.0419, 0.3347, 0.8009], ["Al", 0.6144, 0.788, 0.8734], ["Al", 0.8969, 0.6541, 0.8448], ["O", 0.2972, 0.5837, 0.9433], ["O", 0.314, 0.7717, 0.6015], ["N", 0.5058, 0.2074, 0.8813], ["Al", 0.8213, 0.8935, 0.5184], ["Al", 0.3227, 0.384, 0.5193], ["N", 0.8813, 0.3758, 0.4555], ["O", 0.2284, 0.6669, 0.6849], ["Al", 0.2631, 0.0619, 0.801], ["O", 0.5976, 0.0596, 0.7826], ["Al", 0.7589, 0.5604, 0.9035], ["Al", 0.9436, 0.5863, 0.5803], ["O", 0.0394, 0.5168, 0.6219], ["O", 0.9092, 0.4566, 0.5521], ["O", 0.1631, 0.9363, 0.8355], ["Al", 0.1094, 0.2835, 0.8513], ["Al", 0.4604, 0.082, 0.7511], ["Al", 0.217, 0.7869, 0.6453], ["O", 0.7055, 0.2654, 0.5686], ["Sc", 0.3033, 0.8044, 0.731], ["O", 0.738, 0.1924, 0.8933], ["O", 0.6953, 0.2576, 0.4865], ["O", 0.8651, 0.8681, 0.5739], ["Al", 0.564, 0.7249, 0.7755], ["Al", 0.5425, 0.9804, 0.8303], ["Al", 0.0295, 0.1549, 0.5755], ["Al", 0.2441, 0.5513, 0.7763], ["N", 0.1568, 0.258, 0.5945], ["N", 0.6018, 0.8311, 0.5785], ["Al", 0.6554, 0.6854, 0.5508], ["Al", 0.7551, 0.3926, 0.7099], ["N", 0.4205, 0.0346, 0.596], ["Al", 0.7133, 0.1688, 0.7645], ["Al", 0.4478, 0.8571, 0.6046], ["O", 0.077, 0.0033, 0.5716], ["Al", 0.9867, 0.7013, 0.7614], ["O", 0.2644, 0.469, 0.8225], ["O", 0.2169, 0.704, 0.4834], ["O", 0.8414, 0.9204, 0.6589], ["N", 0.4169, 0.3173, 0.5641], ["O", 0.2154, 0.4908, 0.5456], ["Al", 0.1356, 0.6108, 0.5164], ["Al", 0.391, 0.7107, 0.9238], ["Al", 0.4575, 0.4326, 0.6083], ["O", 0.912, 0.1778, 0.6176], ["Al", 0.9576, 0.3769, 0.5083], ["O", 0.2862, 0.0492, 0.9508], ["Al", 0.9726, 0.4574, 0.7733], ["O", 0.8359, 0.1141, 0.7296], ["Sc", 0.2748, 0.0137, 0.8888], ["O", 0.6755, 0.5256, 0.7276], ["O", 0.1342, 0.3809, 0.6776], ["Al", 0.3309, 0.1851, 0.5938], ["N", 0.6835, 0.6973, 0.6579], ["O", 0.3779, 0.1896, 0.7801], ["N", 0.2381, 0.18, 0.8491], ["O", 0.9391, 0.9371, 0.4826], ["O", 0.608, 0.6001, 0.4583], ["N", 0.5861, 0.5294, 0.5774], ["O", 0.8917, 0.846, 0.9818], ["O", 0.4288, 0.3284, 0.9712], ["N", 0.1013, 0.6768, 0.9742], ["Al", 0.6327, 0.0893, 0.9179], ["Al", 0.1728, 0.4309, 0.599], ["Al", 0.991, 0.9417, 0.835], ["O", 0.497, 0.6707, 0.8823], ["O", 0.7137, 0.166, 0.6544], ["O", 0.7565, 0.2319, 0.8155], ["O", 0.4643, 0.7238, 0.7295], ["N", 0.9091, 0.5235, 0.8821], ["Al", 0.5795, 0.2268, 0.6798], ["O", 0.0903, 0.5663, 0.757], ["O", 0.1015, 0.1633, 0.9831], ["O", 0.1527, 0.0895, 0.7572], ["Al", 0.7007, 0.553, 0.624], ["O", 0.3587, 0.9593, 0.7601], ["O", 0.1716, 0.657, 0.8721], ["Al", 0.3944, 0.247, 0.834], ["O", 0.0443, 0.8638, 0.7253], ["O", 0.5841, 0.1368, 0.9703], ["Al", 0.026, 0.8556, 0.5793], ["O", 0.2564, 0.7145, 0.7873], ["O", 0.7417, 0.0331, 0.5294], ["O", 0.5946, 0.953, 0.8846], ["O", 0.5045, 0.0286, 0.4899], ["Al", 0.7802, 0.2773, 0.6187], ["O", 0.1085, 0.1117, 0.4556], ["N", 0.6346, 0.2874, 0.7317], ["O", 0.7287, 0.5387, 0.958], ["N", 0.9924, 0.7776, 0.8152], ["O", 0.9112, 0.6832, 0.7075], ["Al", 0.8545, 0.87, 0.9109], ["O", 0.2796, 0.8242, 0.9138]]}, "structure_after_r2scan": {"lattice_angstrom": [[10.88, 0.0, 0.0], [0.0, 10.88, 0.0], [0.0, 0.0, 30.85]], "sites_fractional": [["Si", 0.0063, 0.0075, 0.4419], ["Si", 0.2092, 0.2183, 0.4411], ["Si", 0.9826, 0.4785, 0.4329], ["Si", 0.2646, 0.7652, 0.4386], ["Si", 0.4672, 0.9745, 0.4426], ["Si", 0.764, 0.282, 0.4378], ["Si", 0.5042, 0.5067, 0.4396], ["Si", 0.7108, 0.7139, 0.4494], ["Si", 0.1218, 0.3653, 0.3933], ["Si", 0.3663, 0.1217, 0.3996], ["Si", 0.1189, 0.8733, 0.3971], ["Si", 0.3686, 0.6209, 0.3963], ["Si", 0.6176, 0.3757, 0.3944], ["Si", 0.8643, 0.1205, 0.3995], ["Si", 0.6187, 0.8669, 0.402], ["Si", 0.8659, 0.6311, 0.4003], ["Si", 0.9912, 0.2419, 0.352], ["Si", 0.2467, 0.9977, 0.3528], ["Si", 0.9951, 0.7481, 0.3536], ["Si", 0.2477, 0.4951, 0.3519], ["Si", 0.4935, 0.2442, 0.3534], ["Si", 0.7436, 0.9929, 0.3549], ["Si", 0.4989, 0.7471, 0.3533], ["Si", 0.7494, 0.5021, 0.3527], ["Si", 0.125, 0.125, 0.3086], ["Si", 0.375, 0.375, 0.3086], ["Si", 0.125, 0.625, 0.3086], ["Si", 0.375, 0.875, 0.3086], ["Si", 0.625, 0.125, 0.3086], ["Si", 0.875, 0.375, 0.3086], ["Si", 0.625, 0.625, 0.3086], ["Si", 0.875, 0.875, 0.3086], ["Si", 0.0, 0.0, 0.2645], ["Si", 0.25, 0.25, 0.2645], ["Si", 0.0, 0.5, 0.2645], ["Si", 0.25, 0.75, 0.2645], ["Si", 0.5, 0.0, 0.2645], ["Si", 0.75, 0.25, 0.2645], ["Si", 0.5, 0.5, 0.2645], ["Si", 0.75, 0.75, 0.2645], ["Si", 0.125, 0.375, 0.2204], ["Si", 0.375, 0.125, 0.2204], ["Si", 0.125, 0.875, 0.2204], ["Si", 0.375, 0.625, 0.2204], ["Si", 0.625, 0.375, 0.2204], ["Si", 0.875, 0.125, 0.2204], ["Si", 0.625, 0.875, 0.2204], ["Si", 0.875, 0.625, 0.2204], ["Si", 0.0, 0.25, 0.1763], ["Si", 0.25, 0.0, 0.1763], ["Si", 0.0, 0.75, 0.1763], ["Si", 0.25, 0.5, 0.1763], ["Si", 0.5, 0.25, 0.1763], ["Si", 0.75, 0.0, 0.1763], ["Si", 0.5, 0.75, 0.1763], ["Si", 0.75, 0.5, 0.1763], ["Si", 0.125, 0.125, 0.1322], ["Si", 0.375, 0.375, 0.1322], ["Si", 0.125, 0.625, 0.1322], ["Si", 0.375, 0.875, 0.1322], ["Si", 0.625, 0.125, 0.1322], ["Si", 0.875, 0.375, 0.1322], ["Si", 0.625, 0.625, 0.1322], ["Si", 0.875, 0.875, 0.1322], ["Si", 0.0, 0.0034, 0.0883], ["Si", 0.2494, 0.2606, 0.0873], ["Si", 0.0058, 0.4988, 0.0888], ["Si", 0.2461, 0.7601, 0.0877], ["Si", 0.498, 0.0013, 0.0874], ["Si", 0.7512, 0.2443, 0.0876], ["Si", 0.5068, 0.4942, 0.0848], ["Si", 0.7548, 0.742, 0.0885], ["Si", 0.1364, 0.3966, 0.0395], ["Si", 0.3723, 0.1328, 0.0448], ["Si", 0.13, 0.8958, 0.0416], ["Si", 0.3678, 0.6284, 0.0446], ["Si", 0.6436, 0.3677, 0.0393], ["Si", 0.8783, 0.1242, 0.0415], ["Si", 0.6437, 0.8828, 0.0453], ["Si", 0.8795, 0.6135, 0.0444], ["Si", 0.0041, 0.2647, 0.0028], ["Si", 0.2177, 0.0653, 0.9957], ["Si", 0.0018, 0.7545, 0.0081], ["Si", 0.2195, 0.5738, 0.9901], ["Si", 0.5133, 0.2336, 0.0005], ["Si", 0.795, 0.9601, 0.9961], ["Si", 0.5077, 0.7566, 0.012], ["Si", 0.8053, 0.4592, 0.9935], ["Al", 0.7532, 0.8155, 0.6144], ["Sc", 0.5649, 0.0088, 0.5478], ["O", 0.7574, 0.977, 0.9447], ["O", 0.8822, 0.5822, 0.7891], ["O", 0.3135, 0.4727, 0.629], ["O", 0.3981, 0.4456, 0.8867], ["Al", 0.1622, 0.7659, 0.8292], ["N", 0.8017, 0.4241, 0.648], ["O", 0.5348, 0.3513, 0.6494], ["Al", 0.5154, 0.513, 0.8514], ["O", 0.2445, 0.2839, 0.4865], ["N", 0.9195, 0.364, 0.9692], ["O", 0.7999, 0.6524, 0.5894], ["O", 0.8682, 0.9807, 0.8686], ["O", 0.1372, 0.3939, 0.8953], ["O", 0.3055, 0.1712, 0.6521], ["Al", 0.1369, 0.9972, 0.7101], ["Al", 0.9733, 0.4322, 0.6688], ["N", 0.9211, 0.3766, 0.7232], ["O", 0.6827, 0.7767, 0.7388], ["Al", 0.3857, 0.0221, 0.6581], ["Al", 0.8617, 0.1463, 0.856], ["O", 0.5172, 0.3592, 0.8173], ["Al", 0.9733, 0.3898, 0.9099], ["N", 0.7716, 0.7285, 0.8841], ["O", 0.4987, 0.766, 0.9608], ["O", 0.3908, 0.9968, 0.8388], ["O", 0.4933, 0.8819, 0.6597], ["Al", 0.863, 0.0874, 0.6702], ["Al", 0.7556, 0.6552, 0.7112], ["Al", 0.242, 0.5037, 0.8777], ["N", 0.7405, 0.752, 0.5016], ["O", 0.4538, 0.4416, 0.4861], ["Al", 0.1541, 0.2227, 0.6545], ["Al", 0.5747, 0.7814, 0.6911], ["O", 0.5366, 0.581, 0.799], ["Al", 0.1382, 0.7432, 0.9209], ["Al", 0.7863, 0.1809, 0.5269], ["O", 0.0193, 0.8385, 0.9053], ["O", 0.0449, 0.6928, 0.5527], ["O", 0.9453, 0.2192, 0.529], ["O", 0.6536, 0.4534, 0.8754], ["O", 0.3389, 0.4804, 0.7331], ["O", 0.0567, 0.7944, 0.6324], ["O", 0.9626, 0.0881, 0.8102], ["O", 0.4904, 0.098, 0.6957], ["Al", 0.9629, 0.8181, 0.679], ["O", 0.5796, 0.8227, 0.8185], ["O", 0.9733, 0.2448, 0.8798], ["O", 0.0498, 0.5019, 0.483], ["Al", 0.6492, 0.29, 0.8571], ["N", 0.2545, 0.9234, 0.6775], ["Sc", 0.5898, 0.3734, 0.5331], ["O", 0.0478, 0.1159, 0.6824], ["Al", 0.4415, 0.3167, 0.9162], ["Sc", 0.9988, 0.1886, 0.7577], ["Sc", 0.523, 0.4315, 0.7563], ["O", 0.3665, 0.8665, 0.4534], ["Al", 0.2589, 0.5027, 0.6832], ["O", 0.0444, 0.3314, 0.8001], ["Al", 0.6179, 0.7858, 0.8735], ["Al", 0.8993, 0.6509, 0.8446], ["O", 0.2963, 0.5808, 0.9423], ["O", 0.3194, 0.7688, 0.6012], ["N", 0.508, 0.2049, 0.8807], ["Al", 0.825, 0.8915, 0.5177], ["Al", 0.3271, 0.3819, 0.5183], ["N", 0.8818, 0.3736, 0.4542], ["O", 0.2322, 0.6634, 0.6837], ["Al", 0.2653, 0.0588, 0.8007], ["O", 0.5992, 0.0551, 0.7822], ["Al", 0.7616, 0.5576, 0.9031], ["Al", 0.9443, 0.5828, 0.5787], ["O", 0.0404, 0.51, 0.6195], ["O", 0.8987, 0.4559, 0.5505], ["O", 0.1647, 0.9335, 0.8346], ["Al", 0.1119, 0.2815, 0.851], ["Al", 0.4621, 0.0776, 0.7506], ["Al", 0.2206, 0.7837, 0.6444], ["O", 0.7043, 0.2585, 0.5685], ["Sc", 0.3043, 0.8011, 0.7307], ["O", 0.74, 0.1894, 0.8931], ["O", 0.698, 0.2567, 0.4866], ["O", 0.8681, 0.8659, 0.5734], ["Al", 0.5667, 0.7227, 0.7754], ["Al", 0.5446, 0.9775, 0.8304], ["Al", 0.0325, 0.1532, 0.5749], ["Al", 0.2461, 0.5475, 0.7758], ["N", 0.1611, 0.2551, 0.5936], ["N", 0.606, 0.8296, 0.5779], ["Al", 0.6589, 0.6841, 0.5496], ["Al", 0.7582, 0.3891, 0.7092], ["N", 0.4237, 0.0315, 0.5955], ["Al", 0.7155, 0.1649, 0.7642], ["Al", 0.4527, 0.8544, 0.6039], ["O", 0.0793, 0.0013, 0.5719], ["Al", 0.9894, 0.6975, 0.761], ["O", 0.265, 0.4664, 0.8223], ["O", 0.2181, 0.7005, 0.4825], ["O", 0.8456, 0.9187, 0.6586], ["N", 0.4211, 0.3145, 0.5632], ["O", 0.2183, 0.4878, 0.5446], ["Al", 0.1377, 0.6074, 0.5153], ["Al", 0.3936, 0.7065, 0.9236], ["Al", 0.4617, 0.429, 0.6076], ["O", 0.9158, 0.1781, 0.6176], ["Al", 0.9534, 0.3761, 0.5076], ["O", 0.2867, 0.0479, 0.9504], ["Al", 0.9753, 0.4541, 0.7723], ["O", 0.8383, 0.1117, 0.7291], ["Sc", 0.2756, 0.0099, 0.8886], ["O", 0.679, 0.5223, 0.7269], ["O", 0.1375, 0.3781, 0.676], ["Al", 0.3342, 0.1819, 0.5927], ["N", 0.6859, 0.6956, 0.6578], ["O", 0.3812, 0.1855, 0.7798], ["N", 0.2405, 0.1772, 0.8486], ["O", 0.9443, 0.9371, 0.483], ["O", 0.6102, 0.6003, 0.4585], ["N", 0.5901, 0.5264, 0.5773], ["O", 0.8939, 0.8438, 0.9822], ["O", 0.4296, 0.3263, 0.9705], ["N", 0.1039, 0.675, 0.9751], ["Al", 0.6354, 0.0867, 0.9182], ["Al", 0.1771, 0.4278, 0.598], ["Al", 0.9928, 0.9397, 0.8333], ["O", 0.5006, 0.6679, 0.882], ["O", 0.7167, 0.1638, 0.6543], ["O", 0.7575, 0.228, 0.8152], ["O", 0.4673, 0.7234, 0.7293], ["N", 0.9119, 0.5211, 0.8819], ["Al", 0.5816, 0.2239, 0.6795], ["O", 0.093, 0.563, 0.756], ["O", 0.1029, 0.1605, 0.9832], ["O", 0.1558, 0.0865, 0.7567], ["Al", 0.7038, 0.5518, 0.6237], ["O", 0.3591, 0.9559, 0.7596], ["O", 0.1736, 0.6543, 0.8717], ["Al", 0.3967, 0.2434, 0.8334], ["O", 0.0503, 0.861, 0.7246], ["O", 0.5844, 0.1345, 0.9701], ["Al", 0.0286, 0.8526, 0.5784], ["O", 0.2574, 0.7109, 0.7869], ["O", 0.7442, 0.0299, 0.5287], ["O", 0.5974, 0.951, 0.8846], ["O", 0.5054, 0.0275, 0.4897], ["Al", 0.7816, 0.2749, 0.6181], ["O", 0.1098, 0.1117, 0.4558], ["N", 0.6377, 0.2843, 0.7315], ["O", 0.7295, 0.5352, 0.9575], ["N", 0.9949, 0.7746, 0.8145], ["O", 0.9139, 0.6826, 0.7072], ["Al", 0.859, 0.8672, 0.911], ["O", 0.2833, 0.8209, 0.9133]]}, "definitions": "The barrier for holes is the channel's valence edge less the insulator's, and that for electrons is the insulator's conduction edge less the channel's. By our own rule, the glass's valence edge passes over one filled level for every 20 anions, which in oxides usually puts it 0.2 to 0.7 eV under the highest, and with nitrogen can put it further. Its conduction edge passes over up to as many empty levels that are spread over fewer than ten atoms.", "run_times": ["r²SCAN and HSE06 on the channel's crystal in our DFT code (8 atoms): 26 s on 16 vCPUs (Intel Xeon).", "melt, quench and vibrations of the glass with PET-MAD, 6 runs (123 atoms): 2,637 to 2,858 s each on 4 vCPUs (AMD EPYC).", "r²SCAN relaxation of the glass in our DFT code, 6 runs (123 atoms): 108 to 182 s each on 16 vCPUs (AMD EPYC).", "levels of the glass in our DFT code, once with HSE06 and twice with dielectric-dependent PBE0, 6 runs (123 atoms): 162 to 481 s each on 16 vCPUs (AMD EPYC, Intel Xeon).", "melt and quench of the insulator on the channel with PET-MAD, 10 runs (242 atoms): 594 to 1,226 s each on 16 vCPUs (AMD EPYC, Intel Xeon).", "r²SCAN relaxation of the stack in our DFT code, 10 runs (242 atoms): 80 to 140 s each on 16 vCPUs (AMD EPYC, Intel Xeon)."]}